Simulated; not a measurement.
{"formula": "CsNaS", "space_group": "P4/nmm", "property": "refractive index and optical absorption", "method": {"name": "r²SCAN+rVV10 by independent particles, moved to HSE06's gap, without excitons, local fields, phonons or spin–orbit coupling", "program": "dft", "known_error": "In our tests on 54 crystals with direct gaps over 1.2 eV, it missed the refractive index measured below the gap by 3% on average, while Abbe numbers were about a quarter too high, and absorption near the edge was often only half the measured."}, "notes": ["The onsets share the error of HSE06's gap. In our tests on 150 semiconductors to which it gave 1 to 4 eV, HSE06 missed the measured gap by 0.3 eV on average, and was up to about 1 eV too narrow in ionic ones.", "Coordinates of k are in the reciprocal axes of the conventional cell.", "The remaining notes are on the crystal's structure and ground state.", "The gap in r²SCAN+rVV10 is typically 20 to 30% too narrow, by our tests."], "caution": "The crystal's structure or ground state is in some doubt; see the notes after the results.", "values": {"refractive_index_at_long_wavelengths": 1.91, "electronic_permittivity": 3.65, "refractive_index_at_589_nm": 1.98, "refractive_index_at_589_nm_by_polarisation": {"across c": 1.97, "along c": 1.99}, "birefringence_at_long_wavelengths": 0.015, "birefringence_at_589_nm": 0.015, "abbe_number": 19, "onset_of_direct_absorption_at_1_per_μm_eV": 3.74, "onset_above_band_gap_eV": 0.14, "onset_of_direct_absorption_at_10_per_μm_eV": 4.57, "direct_absorption_at_589_nm_per_μm": 0, "efficiency_of_an_ideal_solar_cell_0.5_μm_thick_by_direct_absorption_percent": 0.3}, "structure": {"origin_choice": 2, "cell": {"a": 4.763, "c": 7.806}, "sites": [["Cs", "2c", 0.25, 0.25, 0.3523], ["Na", "2a", 0.75, 0.25, 0], ["S", "2c", 0.25, 0.25, 0.8078]], "relaxed_in": "r²SCAN+rVV10", "starting_structure": "a measured one from the Crystallography Open Database"}, "ground_state": {"method": "r²SCAN+rVV10", "program": "dft", "energy_above_hull_meV_per_atom": 0, "magnetic_order": "none"}, "notes_on_the_results": {"notes": ["Every transition is moved up by 0.65 eV, which makes the least direct gap 3.73 eV, as in HSE06. The band gap in HSE06 is 3.61 eV, and without phonons nothing is absorbed between the two.", "The transition across r²SCAN+rVV10's least direct gap, at a point near k = (0, 0, 0.22), is weak: its Kane energy 2|p|²/m is 0.41 eV, as a mean over polarisations (0.61 across c and 0.00 along c). That is summed over the 2 transitions within about 0.03 eV of the lowest. The first transition at that point whose mean Kane energy is 1 eV or more lies 0.51 eV higher.", "Some polarisation reaches 1 per μm at 3.73 eV, and at 4.09 eV all of them do, a spread of 0.36 eV. By axis, it is first reached at 3.73 eV across c and 4.09 eV along c.", "Up to 11 eV, the mean ε₂, smoothed, has a peak of 6.8 at 6.2 eV.", "The remaining notes are on the crystal's structure and ground state.", "Learned potentials relaxed some other structures of this formula and put them higher, and DFT didn't calculate them, so one may still be lower."]}, "run_times": {"this_property": ["HSE06 single point with band energies (6 atoms, 75 k-points, bands at 7 k-points): 15 s on 16 vCPUs (AMD EPYC).", "r²SCAN+rVV10 single point with independent-particle optics, 2 runs (6 atoms, 100 k-points): 8 s (1 k-point for the optics, 14 empty bands) and 48 s (32 empty bands) on 4 vCPUs (AMD EPYC).", "Together these used 7.7 vCPU-minutes."]}}